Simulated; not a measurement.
{"formula": "Zn2SnO4", "space_group": "P4_122", "property": "point defect", "of": {"defect": "O vacancy", "site": ["O", "8d", 0.0102, 0.2554, 0.7561]}, "method": {"name": "HSE06 supercell at one k-point, with the atoms relaxed from where r²SCAN left them after a search in PBEsol, and corrected for its size, with r²SCAN's changes of energy in a larger supercell of 280 atoms", "program": "VASP 6.6.1, with our DFT code for the band gap and the permittivities, and pydefect 0.10.1 for the correction", "known_error": "Seven anion vacancies' levels were 0.5 eV from measured ones on average; those tests had no larger supercell and no relaxation in the hybrid."}, "notes": ["An element's sites are numbered in the order in which the structure lists them.", "The remaining notes are on the crystal's structure and ground state.", "The gap of an oxide of Zn, Cd, In or tetravalent Sn in r²SCAN is often half the real one."], "caution": "Some of these results are doubtful; see the notes after them.", "structure": {"cell": {"a": 6.133, "c": 8.615}, "sites": [["Zn", "4a", 0, 0.2249, 0], ["Zn", "4c", 0.2538, 0.2538, 0.375], ["Sn", "4b", 0.5, 0.234, 0], ["O", "8d", 0.0102, 0.2554, 0.7561], ["O", "8d", 0.2574, 0.4776, 0.9901]], "relaxed_in": "r²SCAN", "starting_structure": "a calculated one from the Alexandria database"}, "values": {"host_band_gap_eV": 3.32, "stable_charges": [2, 1, 0], "further_charges_may_be_stable": true, "transition_levels": [{"charges": "+2/+1", "above_valence_band_eV": 2.33, "below_conduction_band_eV": 0.99}, {"charges": "+1/0", "above_valence_band_eV": 2.33, "below_conduction_band_eV": 0.99}], "capture_of_a_carrier": {"charge_before": 1, "captures": "hole", "zero_phonon_line_eV": 2.33, "relaxation_energy_eV": 1.18, "mean_phonon_energy_meV": 46, "huang_rhys_factor": 25.7, "classical_barrier_to_nonradiative_capture_eV": 0.28, "emission_peak_if_radiative_eV": 1.15, "emission_width_at_300_K_eV": 0.65}}, "ground_state": {"method": "r²SCAN", "program": "our DFT code", "energy_above_hull_meV_per_atom": 8, "magnetic_order": "none"}, "notes_on_the_results": {"notes": ["Charges from +2 to 0 were calculated, in a supercell of 112 atoms whose images lie 12.2 Å apart. There, at one mean-value k-point, away from Γ, VASP relaxed 13 defect structures with PBEsol, and then, with r²SCAN, the best at each charge that the defect held. A relaxation stops, often at its first step in the second functional, once it is predicted to gain under 4 meV more in the first or 8 meV in the second, and that gain is counted. One that runs out of steps may have up to 50 meV left. The size correction (after Kumagai and Oba) uses a static permittivity of 11.0. Each of two sites of O had its own search through the charges. The numbers here are for the site O1, on which the defect costs least in r²SCAN, to within 0.1 eV, in mid-gap.", "VASP then relaxed the perfect cell and three of the defect's structures in HSE06, on the same lattice. The perfect cell's atoms moved by up to 0.02 Å, which gained 0.13 eV, and the defect's structures were given the same moves beforehand. The valence-band top is the perfect cell's highest level, moved by r²SCAN's step from its k-point to the true top. The gap of 3.32 eV is HSE06's by our DFT code on r²SCAN's structure, plus the 0.06 eV by which relaxing widened it at the cell's k-point. These values leave out spin–orbit coupling, which hardly changes the ground state's gap.", "With r²SCAN, VASP also relaxed the states that are stable or nearly so in a larger supercell, of 280 atoms whose images lie 16.2 Å apart, and corrected them likewise. That changed their energies by −0.03 eV at +2, 0.00 eV at +1 and +0.04 eV at 0. HSE06 wasn't run in that cell, and its energies at those charges are given the same changes.", "As the Fermi level rises through the gap, the defect's charge goes from +2 to +1, then 0. (+2/+1) lies 2.33 eV above the valence-band top and 0.99 eV below the conduction-band bottom. (+1/0) lies 2.33 eV above the valence-band top and 0.99 eV below the conduction-band bottom. No negative state was found to be stable in the gap.", "Counting from the valence-band top, the study from r²SCAN's energies, in HSE06's gap of 3.26 eV on r²SCAN's structure, has (+2/+1) at 2.26 eV; (+1/0) at 2.32 eV.", "At a charge of +2, its 3 nearest Zn (at first 1.98 to 2.12 Å away) move by 0.2 to 0.6 Å outwards, and its nearest Sn (at first 2.03 Å away) moves about 0.25 Å outwards. At a charge of +1, with one unpaired electron and 32% of the atoms' spin on one Sn, its 3 nearest Zn (at first 1.98 to 2.12 Å away) move by 0.2 to 0.5 Å outwards, and its nearest Sn (at first 2.03 Å away) moves about 0.05 Å inwards. At a charge of 0, its 3 nearest Zn (at first 1.98 to 2.12 Å away) move about 0.1 Å outwards, and its nearest Sn (at first 2.03 Å away) moves about 0.35 Å inwards.", "The defect's own relaxation in HSE06 gained 0.03 eV at +2, 0.03 eV at +1 and 0.02 eV at 0.", "At a charge of +1 the defect can capture a hole from the valence-band top, which frees 2.33 eV. The atoms then move, by 4.2 amu^½ Å in mass-weighted distance, and give 1.18 eV to phonons, so the emission peaks at 1.15 eV. Of that relaxation, 0.29 eV is the correction for the cell's size, mostly for the ions' polarisation beyond it. The motion and its forces are only those within the cell. By the forces that set off that motion, the phonons' mean energy is 46 meV, and so the Huang–Rhys factor is 26. That makes the band 0.55 eV wide at half its height in the cold, and 0.65 eV at 300 K. The two states' parabolas cross 0.28 eV up, which is the classical barrier to capture without light. Any error in HSE06's gap passes into these energies. Stiff modes rule the phonons' mean energy, so the Huang–Rhys factor is a lower bound. In our one test, HSE06 put the emission of C in GaN 0.6 eV too low.", "No run was made at a negative charge, since the search stops where PBEsol shows no level of the defect's own for more electrons, so such a state isn't ruled out.", "The levels on the other site are only for information, and are from r²SCAN's energies in the first supercell, counted from HSE06's valence-band top. On O2 it costs 0.43 eV more in mid-gap, and has (+2/+1) at 2.13 eV; (+1/0) at 2.31 eV.", "The charge +1 is stable by only 0.01 eV, which is within this method's error, so it may not be stable at all. HSE06 often makes so wide a gap too narrow, by a few tenths of an eV or, in the widest, by over 2 eV, so levels may lie further from one edge or both than is given, and one just inside the true gap may be missed."]}, "run_times": {"this_property": ["Our DFT code, HSE06 single point with band energies (28 atoms, 32 k-points, bands at 2 k-points): 2.3 min on 16 vCPUs (AMD EPYC).", "Our DFT code, r²SCAN single point with band energies (28 atoms, 64 k-points, bands at 4 k-points): 20 s on 4 vCPUs (AMD EPYC).", "Our DFT code, r²SCAN DFPT Γ-point phonons, permittivity and Born charges with their ground state (28 atoms, 54 k-points, further k-points of its own for the field's response): 2.7 min on 16 vCPUs (AMD EPYC).", "pydefect, finite-size charge corrections, 18 runs: 2 to 4 s each on 4 vCPUs, summing to 43 s.", "Its runs, timed or not, include those on the perfect crystal, and the semilocal search for the defect's structures."]}}